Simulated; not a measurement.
{"formula": "C10H12Ag2N2O6S8", "space_group": "P2_1/c", "property": "orbital make-up of the electronic states", "method": {"name": "r²SCAN+rVV10, with Löwdin's projections of the states", "program": "our DFT code", "known_error": "In our tests on 61 crystals, our DFT code and VASP agreed within 0.05 eV on a centre and 1 point on a share nine times in ten, but another choice of orbitals often changes a share by 10 to 60% of itself, and typically moves a centre by 0.1 eV, or by 0.3 for an early metal's d and 0.7 for a metal's p."}, "notes": ["Our DFT code projects the states on free atoms' orbitals, made orthogonal by Löwdin's method, and our own script averages over energy, so counts and shares are approximate.", "A shell's centre is the mean energy of the middle 80% of its filled states, over all its element's atoms, and its marks are the means around their 10% and 90% points. Its count includes its share of the bonds, so a formally empty shell has one too.", "What a shell has below the lowest energy that is counted, as in the 2s bands of N, O and F, is left out, so its count can be short.", "Energies are from the valence-band top, and states are counted down to −12 eV. A shell may have gaps between its marks, so its centre is a mean and needn't be a level. Weight in a distant band can pull a mark far out, and the centre too.", "The shares of the highest filled and the lowest empty state are means over any states that are degenerate with them. Those within 0.3 eV can differ, since a flatter band nearby can outweigh that state.", "The rest of the states lies in shells that aren't named, such as most elements' outer s, or in no orbital, as between the atoms. Most metals' empty p shells aren't projected on, so their neighbours' counts and shares take in part of that weight.", "The remaining notes are on the crystal's structure and ground state.", "r²SCAN+rVV10 puts Cu's and Ag's filled d levels too high, so such a compound's gap is typically 0.6 to 1.1 eV too narrow, and can close."], "caution": "The crystal's structure or ground state is in some doubt; see the notes after the results.", "structure": {"cell": {"a": 14.139, "b": 8.97, "c": 7.853, "beta": 93.56}, "sites": [["Ag", "4e", 0.1243, 0.012, 0.4009], ["C", "4e", 0.1279, 0.5618, 0.4677], ["C", "4e", 0.2993, 0.5855, 0.6543], ["C", "4e", 0.3355, 0.2076, 0.5187], ["C", "4e", 0.3476, 0.5223, 0.7906], ["C", "4e", 0.465, 0.5207, 0.5499], ["O", "4e", 0.0229, 0.2372, 0.3206], ["O", "4e", 0.0405, 0.0757, 0.6493], ["O", "4e", 0.1512, 0.2429, 0.6838], ["N", "4e", 0.0716, 0.195, 0.7179], ["H", "4e", 0.0551, 0.6017, 0.4603], ["H", "4e", 0.1613, 0.5939, 0.3521], ["H", "4e", 0.1306, 0.0581, 0.9883], ["H", "4e", 0.3194, 0.2662, 0.1488], ["H", "4e", 0.2926, 0.2227, 0.9306], ["H", "4e", 0.4109, 0.222, 0.5039], ["S", "4e", 0.1838, 0.6536, 0.6534], ["S", "4e", 0.3032, 0.0133, 0.489], ["S", "4e", 0.3628, 0.6164, 0.4723], ["S", "4e", 0.4685, 0.0142, 0.2701]], "relaxed_in": "r²SCAN+rVV10", "starting_structure": "a measured one from the Crystallography Open Database"}, "values": {"filled_shells": {"Ag 4d": {"electrons_per_atom": 9.9, "centre_eV": -2.78, "lower_mark_eV": -4.3, "upper_mark_eV": -1.4}, "C 2p": {"electrons_per_atom": 2.8, "centre_eV": -6.19, "lower_mark_eV": -9.0, "upper_mark_eV": -2.8}, "O 2p": {"electrons_per_atom": 4.5, "centre_eV": -4.86, "lower_mark_eV": -9.9, "upper_mark_eV": -1.9}, "N 2p": {"electrons_per_atom": 1.8, "centre_eV": -9.45, "lower_mark_eV": -9.8, "upper_mark_eV": -8.8}, "H 1s": {"electrons_per_atom": 0.6, "centre_eV": -6.34, "lower_mark_eV": -8.1, "upper_mark_eV": -4.1}, "S 3p": {"electrons_per_atom": 3.8, "centre_eV": -4.61, "lower_mark_eV": -8.3, "upper_mark_eV": -1.3}}, "shares_within_0.3_eV_of_the_valence_band_top_percent": {"S 3p": 60, "C 2p": 35, "Ag 4d": 1, "the rest": 4}, "shares_within_0.3_eV_of_the_conduction_band_bottom_percent": {"S 3p": 42, "C 2p": 29, "H 1s": 1, "the rest": 28}, "shares_of_the_highest_filled_state_percent": {"S 3p": 60, "C 2p": 35, "Ag 4d": 1, "the rest": 4}, "shares_of_the_lowest_empty_state_percent": {"S 3p": 40, "C 2p": 32, "H 1s": 1, "the rest": 28}}, "ground_state": {"method": "r²SCAN+rVV10", "program": "our DFT code", "energy_above_hull_meV_per_atom": 465, "magnetic_order": "none"}, "notes_on_the_results": {"notes": ["The remaining notes are on the crystal's structure and ground state.", "Its volume ends 5% smaller than in the measured structure from which it began."]}, "run_times": {"this_property": ["Our DFT code, r²SCAN+rVV10 single point with density of states (80 atoms, 36 k-points, 196-point k-mesh for the density of states): 3.3 min on 16 vCPUs (AMD EPYC)."]}}